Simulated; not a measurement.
{"formula": "KPbCr2F9", "space_group": "Pnma", "property": "Bader charges", "method": {"name": "r²SCAN+U (U = 1 eV on Cr), with Bader's analysis of the density", "program": "our DFT code", "known_error": "In our tests on over 100 crystals, our DFT code's and VASP's mean charges of an element differed by 0.01 e in the median, and by about 0.3 e at most, in perchlorates, where our DFT code's match a calculation with all the electrons."}, "notes": ["A Bader charge is not an oxidation state: in a salt it's usually smaller, and in an alloy it also counts how the atoms share the space.", "Our own script averages the atoms' charges, and gives any maximum of the density on a bond between two like atoms of a non-metal or metalloid to those atoms.", "The values leave out spin–orbit coupling.", "The remaining notes are on the crystal's structure and ground state.", "In our tests on five chlorides and bromides, the gap in r²SCAN with a U was up to 1.5 eV too narrow. We have tested no fluoride, whose gap may be several eV too narrow.", "r²SCAN+U can choose the wrong magnetic order, or give one to a crystal that really has none."], "structure": {"cell": {"a": 9.811, "b": 5.403, "c": 13.956}, "sites": [["K", "4c", 0.2324, 0.25, 0.2026], ["Pb", "4c", 0.4449, 0.25, 0.8902], ["Cr", "4c", 0.0667, 0.25, 0.843], ["Cr", "4c", 0.268, 0.25, 0.4934], ["F", "4c", 0.1486, 0.25, 0.3881], ["F", "4c", 0.2437, 0.25, 0.7899], ["F", "4c", 0.3833, 0.25, 0.606], ["F", "8d", 0.0148, 0.0121, 0.751], ["F", "8d", 0.1207, 0.0018, 0.935], ["F", "8d", 0.1548, 0.0083, 0.5517]], "relaxed_in": "r²SCAN+U (U = 1 eV on Cr)", "starting_structure": "a measured one from the Crystallography Open Database"}, "values": {"mean_charges_e": {"K": 0.92, "Pb": 1.64, "Cr": 2.07, "F": -0.74}, "mean_basin_volumes_Å3": {"K": 19.7, "Pb": 20.3, "Cr": 7.4, "F": 14.2}}, "ground_state": {"method": "r²SCAN+U", "program": "our DFT code", "energy_above_hull_meV_per_atom": 0, "magnetic_order": "ferrimagnetic"}, "notes_on_the_results": {"notes": ["The remaining notes are on the crystal's structure and ground state.", "Its opposed Cr moments are equal, as in an antiferromagnet, and it counts as ferrimagnetic only because no symmetry relates their sites."]}, "run_times": {"this_property": ["Our DFT code, r²SCAN+U single point with Bader charges (52 atoms, 60 k-points, spin-polarised): 99 s on 16 vCPUs (AMD EPYC)."]}}